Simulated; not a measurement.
{"formula": "TeO2", "space_group": "P4_12_12", "property": "point defect", "of": {"defect": "interstitial Li"}, "method": {"name": "HSE06 supercell at one k-point, with the atoms relaxed from where r²SCAN left them after a search in PBEsol, and corrected for its size, with r²SCAN's changes of energy in a larger supercell of 96 atoms", "program": "VASP 6.6.1, with our DFT code for the band gap and the permittivities, and pydefect 0.10.1 for the correction", "known_error": "This sort of defect wasn't checked systematically, but donors' levels deeper than 0.1 eV were 0.3 eV from measured ones on average, and anion vacancies' 0.5 eV; those tests had no larger supercell and no relaxation in the hybrid."}, "notes": ["Charges from +1 to −1 were calculated, in a supercell of 48 atoms whose images lie 9.7 Å apart. There, at one mean-value k-point, away from Γ, VASP relaxed 17 defect structures with PBEsol, and then, with r²SCAN, the best at each charge that the defect held. A relaxation stops, often at its first step in the second functional, once it is predicted to gain under 4 meV more in the first or 8 meV in the second, and that gain is counted. One that runs out of steps may have up to 50 meV left. The size correction (after Kumagai and Oba) uses a static permittivity of 20 to 24 by axis.", "Only the nearest neighbours are listed, so longer bonds may be left out.", "The remaining notes are on the crystal's structure and ground state.", "The gap in r²SCAN is typically 20 to 30% too narrow, by our tests."], "caution": "Some of these results are doubtful; see the notes after them.", "structure": {"cell": {"a": 4.845, "c": 7.704}, "sites": [["Te", "4a", 0.0299, 0.0299, 0], ["O", "8b", 0.1389, 0.262, 0.184]], "relaxed_in": "r²SCAN", "starting_structure": "a calculated one from the Materials Project"}, "values": {"host_band_gap_eV": 4.16, "stable_charges": [1], "further_charges_may_be_stable": true, "transition_levels": []}, "ground_state": {"method": "r²SCAN", "program": "our DFT code", "energy_above_hull_meV_per_atom": 0, "magnetic_order": "none"}, "notes_on_the_results": {"notes": ["VASP then relaxed the perfect cell and four of the defect's structures in HSE06, on the same lattice. The perfect cell's atoms moved by up to 0.03 Å, which gained 0.11 eV, and the defect's structures were given the same moves beforehand. The valence-band top is the perfect cell's highest level, moved by r²SCAN's step from its k-point to the true top, and the gap of 4.2 eV is HSE06's by our DFT code. These values leave out spin–orbit coupling, which narrows the ground state's gap by 0.09 eV.", "The study in r²SCAN has these doubts. A charge more negative than 0 would be unusual for this defect, and isn't counted. Whether a charge more negative than +1 is stable isn't known, since that turns on an energy that this method can't give. The hybrid started only from its structures, so a level beside a charge of −1 isn't settled here either.", "With r²SCAN, VASP also relaxed the states that are stable or nearly so in a larger supercell, of 96 atoms whose images lie 12.4 Å apart, and corrected them likewise. That changed their energies by −0.02 eV at +1, −0.03 eV at 0 and −0.02 eV at −1. HSE06 wasn't run in that cell, and its energies at those charges are given the same changes.", "As the Fermi level rises through the gap, the defect's charge seems to go from +1 to −1. (+1/−1) isn't settled, and came out 3.14 eV above the valence-band top and 1.02 eV below the conduction-band bottom. It takes more than one electron at once (negative U), and there the charge 0 lies 0.58 eV higher.", "Counting from the valence-band top, the study from r²SCAN's energies, in the same gap, has (+1/−1) at 3.10 eV. Not all of that study's levels are settled.", "At a charge of +1, it has 4 O at 1.87 to 2.08 Å. At a charge of −1, it has 3 O at 1.90 to 1.99 Å, and one Te atom has moved 1.3 Å away from it.", "The defect's own relaxation in HSE06 gained 0.02 eV at +1, 0.02 eV at 0 and 0.04 eV at −1.", "At a charge of −1 the defect has more electrons than its kind usually holds. The extra electrons may be trapped on the host's atoms beside it, and no run shows whether they would be lower if trapped far away.", "HSE06 often makes so wide a gap too narrow, by a few tenths of an eV or, in the widest, by over 2 eV, so levels may lie further from one edge or both than is given, and one just inside the true gap may be missed.", "Another form of this crystal is 1 meV per atom lower, so this one may be unstable to a distortion that this supercell can't hold.", "The remaining notes are on the crystal's structure and ground state.", "The crystal's relaxation began in space group P2_12_12_1 with 12 atoms in the primitive cell, and ended within 0.03 Å of the higher symmetry of space group P4_12_12."]}, "run_times": {"this_property": ["Our DFT code, r²SCAN single point, 2 runs (12 atoms): 14 s (75 k-points) and 18 s (216 k-points) on 4 vCPUs (AMD EPYC).", "Our DFT code, HSE06 single point with band energies (12 atoms, 32 k-points, bands at 3 k-points): 34 s on 16 vCPUs (AMD EPYC).", "Our DFT code, r²SCAN single point with band energies (12 atoms, 96 k-points, bands at 4 k-points): 7 s on 4 vCPUs (AMD EPYC).", "Our DFT code, r²SCAN DFPT Γ-point phonons, permittivity and Born charges with their ground state (12 atoms, 75 k-points, further k-points of its own for the field's response): 28 s on 16 vCPUs (AMD EPYC).", "pydefect, finite-size charge corrections, 30 runs: 2 to 3 s each on 4 vCPUs (AMD EPYC), summing to 81 s.", "Its runs, timed or not, include those on the perfect crystal, and the semilocal search for the defect's structures."]}}